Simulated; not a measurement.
{"formula": "Pd2NbGa", "space_group": "P4/mmm", "property": "Bader charges", "method": {"name": "r²SCAN, with Bader's analysis of the density", "program": "our DFT code", "known_error": "In our tests on over 100 crystals, our DFT code's and VASP's mean charges of an element differed by 0.01 e in the median, and by about 0.3 e at most, in perchlorates, where our DFT code's match a calculation with all the electrons."}, "notes": ["A Bader charge is not an oxidation state: in a salt it's usually smaller, and in an alloy it also counts how the atoms share the space.", "Our own script averages the atoms' charges, and gives any maximum of the density on a bond between two like atoms of a non-metal or metalloid to those atoms.", "Electrons between the atoms, as in an electride, count as an atom's unless the density has a maximum there."], "values": {"mean_charges_e": {"Pd": -0.75, "Nb": 0.93, "Ga": 0.57}, "mean_basin_volumes_Å3": {"Pd": 17.2, "Nb": 15.0, "Ga": 11.5}}, "structure": {"cell": {"a": 2.87, "c": 7.396}, "sites": [["Pd", "2g", 0, 0, 0.2761], ["Nb", "1c", 0.5, 0.5, 0], ["Ga", "1d", 0.5, 0.5, 0.5]], "relaxed_in": "r²SCAN", "starting_structure": "a calculated one from the Alexandria database"}, "ground_state": {"method": "r²SCAN", "program": "our DFT code", "energy_above_hull_meV_per_atom": 74, "magnetic_order": "none"}, "run_times": {"this_property": ["Our DFT code, r²SCAN single point with Bader charges (4 atoms, 3,468 k-points): 15 s on 4 vCPUs (AMD EPYC)."]}}